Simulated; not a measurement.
{"formula": "EuPS3", "space_group": "P2_1/c", "property": "electric field gradients and quadrupole couplings", "method": {"name": "r²SCAN", "program": "dft", "known_error": "In our tests on 74 crystals, none a known magnet or with a U, 83 quadrupole couplings lay typically 10% from the measured ones, but small ones can be far off, and in four salts with nearly degenerate d orbitals Fe's Mössbauer splittings were mostly 1.6 to 3 times too large."}, "notes": ["The gradients are for atoms at rest. Vzz is the tensor's principal value of largest size. A coupling is the size of eQVzz/h, for the isotope's tabulated quadrupole moment Q (Stone, IAEA, INDC(NDS)-0833, 2021). A site's number counts its element's sites in the structure's order.", "Spin–orbit coupling is left out, which can move the gradients at and beside Eu. In our tests it moved some heavy elements' by next to nothing, and Bi's in Bi₂Se₃ by over half.", "We haven't compared a gradient at Eu with measurement, so the known error doesn't cover it.", "The gradients are those of the magnetic state, whose order, uneven filling of the orbitals or slight distortion can give a site a gradient or an asymmetry that the structure's symmetry forbids. Where it makes a site's atoms differ, the largest is given. An NQR line leaves out the hyperfine field of that order, which would split it.", "The remaining notes are on the crystal's structure and ground state.", "r²SCAN can make the volume of a compound of divalent Eu 5% too small.", "r²SCAN puts europium's filled 4f states too high, so the real gap may be much wider than r²SCAN's.", "r²SCAN can choose the wrong magnetic order, or give one to a crystal that really has none."], "caution": "Some of these results are doubtful; see the notes after them.", "values": {"sites": {"Eu": {"Vzz_1e21_V_per_m2": -4.21, "asymmetry": 0.55, "isotope": "151Eu", "quadrupole_coupling_size_MHz": 92.0, "highest_NQR_line_MHz": 26.2}, "P": {"Vzz_1e21_V_per_m2": 0.88, "asymmetry": 0.84}, "S1": {"Vzz_1e21_V_per_m2": 17.8, "asymmetry": 0.01, "Vzz_axis": "towards a neighbouring P", "isotope": "33S", "quadrupole_coupling_size_MHz": 29.8, "highest_NQR_line_MHz": 14.9}, "S2": {"Vzz_1e21_V_per_m2": 17.8, "asymmetry": 0.17, "Vzz_axis": "towards a neighbouring P", "isotope": "33S", "quadrupole_coupling_size_MHz": 29.9, "highest_NQR_line_MHz": 15.0}, "S3": {"Vzz_1e21_V_per_m2": 17.9, "asymmetry": 0.18, "Vzz_axis": "towards a neighbouring P", "isotope": "33S", "quadrupole_coupling_size_MHz": 30.1, "highest_NQR_line_MHz": 15.1}}}, "structure": {"cell": {"a": 6.634, "b": 7.555, "c": 11.288, "beta": 124.29}, "sites": [["Eu", "4e", 0.2073, 0.1163, 0.2494], ["P", "4e", 0.132, 0.6071, 0.0661], ["S", "4e", 0.0856, 0.1989, 0.9397], ["S", "4e", 0.2812, 0.6874, 0.9599], ["S", "4e", 0.369, 0.4995, 0.2609]], "relaxed_in": "r²SCAN", "starting_structure": "a measured one from the Crystallography Open Database"}, "ground_state": {"method": "r²SCAN", "program": "dft", "energy_above_hull_meV_per_atom": 0, "magnetic_order": "ferromagnetic"}, "notes_on_the_results": {"notes": ["By Löwdin's projections, S1's p orbital along the axis of Vzz holds 1.18 electrons, and the two across it 1.70 each on average; S2's p orbital along the axis of Vzz holds 1.18 electrons, and the two across it 1.70 each on average; S3's p orbital along the axis of Vzz holds 1.17 electrons, and the two across it 1.70 each on average. These counts move charge from anions to cations, so they compare only between sites with like neighbours, and to about 0.03 electron. In our tests such counts followed large changes of a gradient, but not always those of about 10%.", "Where the asymmetry is near 1, Vzz's sign and axis say little."]}, "run_times": {"this_property": ["r²SCAN single point with electric field gradients (20 atoms, 90 k-points, spin-polarised): 56 s on 16 vCPUs (AMD EPYC).", "r²SCAN single point (20 atoms, 90 k-points, spin-polarised): 62 s on 16 vCPUs (AMD EPYC).", "Together these used 31 vCPU-minutes."]}}